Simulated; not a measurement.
{"formula": "MoSe2", "space_group": "P6_3/mmc", "property": "self-trapping of a carrier as a small polaron", "of": {"carrier": "electron"}, "method": {"name": "r²SCAN+rVV10 supercell at one k-point, searched from several distortions in PBEsol, with the carrier's self-interaction avoided by taking its energy from an orbital of the distorted, neutral cell and its forces from a run with a twentieth of it", "program": "VASP 6.6.1, with our DFT code for the permittivities", "known_error": "In 34 cases in oxides and halides, of which only three were free holes, it agreed with measurement on whether a carrier traps itself."}, "notes": ["A starting distortion around a single atom was calculated for Mo, and for no other element."], "caution": "The crystal's structure or ground state is in some doubt; see the notes after the results.", "structure": {"cell": {"a": 3.305, "c": 13.092}, "sites": [["Mo", "2c", "1/3", "2/3", 0.25], ["Se", "4f", "1/3", "2/3", 0.6234]], "relaxed_in": "r²SCAN+rVV10", "starting_structure": "a calculated one from the Materials Project"}, "values": {"trapping_energy_eV": 0.0}, "ground_state": {"method": "r²SCAN+rVV10", "program": "our DFT code", "energy_above_hull_meV_per_atom": 0, "magnetic_order": "none"}, "notes_on_the_results": {"notes": ["The supercell has 54 atoms, and its images lie 9.9 Å apart. In that cell, at one mean-value k-point, away from Γ, VASP relaxed two starting distortions with PBEsol, in which none bound the electron, and then the likeliest of them with r²SCAN+rVV10. In r²SCAN+rVV10, at that k-point, the undistorted cell's lowest empty orbital is 79% on Mo and 21% on Se, counting only what lies within spheres about the atoms, which would miss much of it if it is s-like.", "No self-trapped electron was found. From the likeliest starting structure it spread too far to count as localised in both functionals, even when the forces that it exerts on the atoms were artificially increased. So the trapping energy is given as 0. A large polaron, wider than the cell, isn't ruled out.", "The remaining notes are on the crystal's structure and ground state.", "At its size, the gap in r²SCAN+rVV10 is typically 20 to 40% too narrow, by our tests, and can be under half the real one."]}, "run_times": {"this_property": ["Our DFT code, r²SCAN single point, 2 runs (6 atoms): 9 s (98 k-points) and 13 s (363 k-points) on 4 vCPUs (Intel Xeon).", "Our DFT code, r²SCAN single point with band energies, 2 runs (6 atoms, 98 k-points): 8 s (bands at 70 k-points) and 12 s (bands at 18 k-points) on 4 vCPUs (Intel Xeon).", "Our DFT code, r²SCAN DFPT Γ-point phonons, permittivity and Born charges with their ground state (6 atoms, 300 k-points, 300-point k-mesh for the density and further k-points of its own for the field's response): 25 s on 16 vCPUs (AMD EPYC)."]}}